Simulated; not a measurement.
{"formula": "LiBaCuF6", "space_group": "P312", "property": "orbital make-up of the electronic states", "method": {"name": "r²SCAN, with Löwdin's projections of the states", "program": "our DFT code", "known_error": "In our tests on 61 crystals, our DFT code and VASP agreed within 0.05 eV on a centre and 1 point on a share nine times in ten, but another choice of orbitals often changes a share by 10 to 60% of itself, and typically moves a centre by 0.1 eV, or by 0.3 for an early metal's d and 0.7 for a metal's p."}, "notes": ["Our DFT code projects the states on free atoms' orbitals, made orthogonal by Löwdin's method, and our own script averages over energy, so counts and shares are approximate.", "A shell's centre is the mean energy of the middle 80% of its filled states, over all its element's atoms, and its marks are the means around their 10% and 90% points. Its count includes its share of the bonds, so a formally empty shell has one too.", "What a shell has below the lowest energy that is counted, as in the 2s bands of N, O and F, is left out, so its count can be short.", "Energies are from the valence-band top, and states are counted down to −12 eV, or −17 for Ba 5p. A shell may have gaps between its marks, so its centre is a mean and needn't be a level. Weight in a distant band can pull a mark far out, and the centre too.", "The shares of the highest filled and the lowest empty state are means over any states that are degenerate with them. Those within 0.3 eV can differ, since a flatter band nearby can outweigh that state.", "The rest of the states lies in shells that aren't named, such as most elements' outer s, or in no orbital, as between the atoms. Most metals' empty p shells aren't projected on, so their neighbours' counts and shares take in part of that weight.", "The empty d shell of Ba is projected on for the shares, and not for the counts.", "The d shell of Ba is wide enough to take in part of the neighbours' states, so its weight in the filled states can be too high.", "These states are calculated without spin–orbit coupling, which would split Ba 5p.", "The remaining notes are on the crystal's structure and ground state.", "r²SCAN can choose the wrong magnetic order, or give one to a crystal that really has none."], "caution": "The crystal's structure or ground state is in some doubt; see the notes after the results.", "structure": {"cell": {"a": 5.191, "c": 5.552}, "sites": [["Li", "1a", 0, 0, 0], ["Ba", "1d", "1/3", "2/3", 0.5], ["Cu", "1e", "2/3", "1/3", 0], ["F", "6l", 0.3519, 0.0559, 0.1965]], "relaxed_in": "r²SCAN", "starting_structure": "a calculated one from the Alexandria database"}, "values": {"filled_shells": {"Ba 5p": {"electrons_per_atom": 5.9, "centre_eV": -8.82, "lower_mark_eV": -8.9, "upper_mark_eV": -7.3}, "Cu 3d": {"electrons_per_atom": 8.7, "centre_eV": -3.05, "lower_mark_eV": -5.1, "upper_mark_eV": -0.6}, "F 2p": {"electrons_per_atom": 5.7, "centre_eV": -1.78, "lower_mark_eV": -3.8, "upper_mark_eV": -0.7}}, "shares_within_0.3_eV_of_the_valence_band_top_percent": {"F 2p": 70, "Cu 3d": 26, "Ba 5d": 1, "the rest": 3}, "shares_within_0.3_eV_of_the_conduction_band_bottom_percent": {"Cu 3d": 57, "F 2p": 39, "Ba 5d": 1, "the rest": 3}, "shares_of_the_highest_filled_state_percent": {"F 2p": 72, "Cu 3d": 25, "the rest": 3}, "shares_of_the_lowest_empty_state_percent": {"Cu 3d": 58, "F 2p": 37, "Ba 5d": 2, "the rest": 3}}, "ground_state": {"method": "r²SCAN", "program": "our DFT code", "energy_above_hull_meV_per_atom": 21, "magnetic_order": "antiferromagnetic"}, "notes_on_the_results": {"notes": ["The highest energy at which Ba 5p holds most of the states is −8.69 eV, and the next band begins 3.35 eV above that.", "The remaining notes are on the crystal's structure and ground state.", "Without a U, the gap in r²SCAN of a compound with moments on an open d shell can be several times too narrow."]}, "run_times": {"this_property": ["Our DFT code, r²SCAN single point with density of states, 2 runs (18 atoms, 75 k-points, 770-point k-mesh for the density of states, spin-polarised): 3.0 to 4.1 min each on 16 vCPUs (Intel Xeon).", "Of these, the runs added for the analysis of the shells (methods run: r²SCAN) used 48 vCPU-minutes.", "Of these, the runs added for the analysis of the band edges (methods run: r²SCAN) used 66 vCPU-minutes.", "A calculation may also rest on runs that weren't added for it."]}}